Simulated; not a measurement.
{"formula": "K8ZnTl10", "space_group": "P4/nnc", "property": "Bader charges", "method": {"name": "r²SCAN, with Bader's analysis of the density", "program": "our DFT code", "known_error": "In our tests on over 100 crystals, our DFT code's and VASP's mean charges of an element differed by 0.01 e in the median, and by about 0.3 e at most, in perchlorates, where our DFT code's match a calculation with all the electrons."}, "notes": ["A Bader charge is not an oxidation state: in a salt it's usually smaller, and in an alloy it also counts how the atoms share the space.", "Our own script averages the atoms' charges, and gives any maximum of the density on a bond between two like atoms of a non-metal or metalloid to those atoms.", "The values leave out spin–orbit coupling.", "The remaining notes are on the crystal's structure and ground state.", "With spin–orbit coupling a gap in r²SCAN is usually too narrow, so it needn't be nearer the real one than the gap without."], "caution": "The crystal's structure or ground state is in some doubt; see the notes after the results.", "structure": {"origin_choice": 2, "cell": {"a": 10.326, "c": 13.855}, "sites": [["K", "16k", 0.0462, 0.6752, 0.1041], ["Zn", "2a", 0.25, 0.25, 0.25], ["Tl", "4e", 0.25, 0.25, 0.041], ["Tl", "16k", 0.0104, 0.1552, 0.3389]], "relaxed_in": "r²SCAN", "starting_structure": "a measured one from the Crystallography Open Database"}, "values": {"mean_charges_e": {"K": 0.73, "Zn": -0.05, "Tl": -0.58}, "mean_basin_volumes_Å3": {"K": 27.9, "Zn": 15.7, "Tl": 48.1}}, "ground_state": {"method": "r²SCAN", "program": "our DFT code", "energy_above_hull_meV_per_atom": 0, "magnetic_order": "none"}, "notes_on_the_results": {"notes": ["The basins leave out 3% of the cell, where the density is under 0.001 electrons per bohr³.", "The remaining notes are on the crystal's structure and ground state.", "In r²SCAN, a gap as narrow as this crystal's is often half the real one, or less.", "Spin–orbit coupling takes the ground state's density of states at the Fermi level from 0.00 to 0.21 per eV per atom."]}, "run_times": {"this_property": ["Our DFT code, r²SCAN single point with Bader charges (38 atoms, 36 k-points): 32 s on 16 vCPUs (AMD EPYC)."]}}